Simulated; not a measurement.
{"formula": "Na2HI", "space_group": "P4/nmm", "property": "electric field gradients and quadrupole couplings", "method": {"name": "r²SCAN", "program": "dft", "known_error": "In our tests on 74 crystals, 83 quadrupole couplings of various elements lay typically 10% from the measured ones, and within 25% four times in five, though small ones can be far off."}, "notes": ["The gradients are for atoms at rest. Vzz is the tensor's principal value of largest size. A coupling is the size of eQVzz/h, for the isotope's tabulated quadrupole moment Q (Stone, IAEA, INDC(NDS)-0833, 2021). A site's number counts its element's sites in the structure's order.", "Spin–orbit coupling is left out, which can move the gradients at and beside I. In our tests it moved some heavy elements' by next to nothing, and Bi's in Bi₂Se₃ by over half.", "Our tests had no ²H.", "The remaining notes are on the crystal's structure and ground state.", "The gap in r²SCAN is typically 20 to 30% too narrow, by our tests."], "structure": {"origin_choice": 2, "cell": {"a": 4.532, "c": 9.167}, "sites": [["Na", "2a", 0.75, 0.25, 0], ["Na", "2c", 0.25, 0.25, 0.3257], ["H", "2c", 0.25, 0.25, 0.0761], ["I", "2c", 0.25, 0.25, 0.6783]], "relaxed_in": "r²SCAN", "starting_structure": "a calculated one from the Alexandria database"}, "values": {"sites": {"Na1": {"Vzz_1e21_V_per_m2": 1.17, "asymmetry": 0.0, "isotope": "23Na", "quadrupole_coupling_size_MHz": 2.93, "highest_NQR_line_MHz": 1.47}, "Na2": {"Vzz_1e21_V_per_m2": -0.75, "asymmetry": 0.0, "isotope": "23Na", "quadrupole_coupling_size_MHz": 1.89, "highest_NQR_line_MHz": 0.946}, "H": {"Vzz_1e21_V_per_m2": -0.017, "asymmetry": 0.0, "isotope": "2H", "quadrupole_coupling_size_MHz": 0.0012, "highest_NQR_line_MHz": 0.0009}, "I": {"Vzz_1e21_V_per_m2": -2.02, "asymmetry": 0.0, "Vzz_axis": "along c (towards a neighbouring Na)", "isotope": "127I", "quadrupole_coupling_size_MHz": 33.6, "highest_NQR_line_MHz": 10.1}}}, "ground_state": {"method": "r²SCAN", "program": "dft", "energy_above_hull_meV_per_atom": 17, "magnetic_order": "none"}, "notes_on_the_results": {"notes": ["By Löwdin's projections, I's p orbital along the axis of Vzz holds 1.91 electrons, and the two across it 1.90 each on average. These counts move charge from anions to cations, so they compare only between sites with like neighbours, and to about 0.03 electron. In our tests an imbalance of under 0.2 electron followed the gradient poorly."]}, "run_times": {"this_property": ["r²SCAN single point with electric field gradients (8 atoms, 192 k-points): 8 s on 4 vCPUs (Intel Xeon).", "r²SCAN single point (8 atoms, 192 k-points): 12 s on 4 vCPUs (Intel Xeon).", "Together these used 80 vCPU-seconds."]}}